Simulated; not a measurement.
{"formula": "Ag3NpI2Br6", "space_group": "C2/m", "property": "relaxed structure and formation energy", "method": {"name": "r²SCAN+U (U = 1 eV on Np)", "program": "dft", "known_error": "On 18 oxides and halides of Np and Pu in our tests, each left out of the fit of its elements' energies, it missed measured formation enthalpies by 0.04 eV per atom on average, but, partly against estimated enthalpies, it put some halides 0.05 to 0.27 too low."}, "notes": ["A learned potential took the relaxation's first steps, and DFT finished it. No distortion of lower symmetry was looked for, except any that an order of spins or orbitals brings, so the crystal may be unstable against one.", "The values with spin–orbit coupling rest on a further run, with no atom moved and the spins started along c. All the others leave it out.", "The hull is built from a list of measured and predicted phases of these elements, in the same method. Most of those were relaxed by a learned potential and then loosely by DFT, which in a few left the potential's cell as it was.", "The energies of the metals with a U, and of O₂, F₂ and Cl₂, each have a shift that is fitted to measured formation enthalpies.", "In our tests on halides, partly against estimated enthalpies, the method favoured trivalent Np too much, by up to 0.25 eV per atom, which bears on the energy above the hull.", "The states at the Fermi level are averaged over about 0.1 eV.", "A label such as Ag1 counts that element's sites, in the structure's order.", "Our list of phases has no other structure of this formula, so none was compared.", "The moments on neptunium are the spins alone, without the orbital moment, which opposes the spin and is usually as large or larger. The real moments on neptunium, and their order, may be quite different, or they may vanish.", "Neptunium has no stable isotope, so this crystal is radioactive.", "The formation energy isn't corrected for spin–orbit coupling.", "r²SCAN+U can choose the wrong magnetic order, or give one to a crystal that really has none."], "caution": "Some of these results are doubtful; see the notes after them.", "structure": {"cell": {"a": 14.306, "b": 8.154, "c": 6.575, "beta": 94.48}, "sites": [["Ag", "2a", 0, 0, 0], ["Ag", "4f", 0.25, 0.25, 0.5], ["Np", "2d", 0, 0.5, 0.5], ["I", "4i", 0.1719, 0, 0.2394], ["Br", "4i", 0.3483, 0, 0.7438], ["Br", "8j", 0.0838, 0.2549, 0.7462]], "relaxed_in": "r²SCAN+U (U = 1 eV on Np)", "before_relaxation": {"source": "a calculated one from the Alexandria database", "space_group": "C2/m", "cell": {"a": 15.148, "b": 8.347, "c": 6.719, "beta": 101.39}, "sites": [["Ag", "2a", 0, 0, 0], ["Ag", "4f", 0.25, 0.25, 0.5], ["Np", "2d", 0, 0.5, 0.5], ["I", "4i", 0.1704, 0, 0.2429], ["Br", "4i", 0.3678, 0, 0.7274], ["Br", "8j", 0.0869, 0.267, 0.7433]]}}, "values": {"formation_energy_eV_per_atom": -0.851, "energy_above_hull_meV_per_atom": 36, "band_gap_eV": 0.0, "states_at_fermi_level_per_eV_per_atom": 0.48, "unenhanced_sommerfeld_coefficient_mJ_per_K2_per_mol_of_atoms": 1.12, "density_g_per_cm3": 5.62, "volume_Å3_per_atom": 31.86, "magnetic_order": "antiferromagnetic", "kind_of_order_is_decided_in_this_method": true, "net_moment_μB_per_formula_unit": 0.0, "band_gap_with_spin_orbit_eV": 0.0, "states_at_fermi_level_with_spin_orbit_per_eV_per_atom": 0.56, "dimensions_of_bonding": 3, "is_polar": false, "nearest_neighbours_Å": {"Np–Br": 2.78, "Ag–I": 2.82}, "neighbours": {"Ag1": "2 I at 2.82 Å and 4 Br at 2.98 Å [AgI₂Br₄ octahedron, angles 87 to 93°]", "Ag2": "2 I at 2.84 Å and 4 Br (2 at 2.89 and 2 at 2.98 Å) [AgI₂Br₄ octahedron, angles 85 to 95°]", "Np": "6 Br (4 at 2.78 and 2 at 2.80 Å) [NpBr₆ octahedron]", "I": "3 Ag (1 at 2.82 and 2 at 2.84 Å)", "Br1": "1 Np at 2.80 Å and 2 Ag at 2.89 Å", "Br2": "1 Np at 2.78 Å and 2 Ag at 2.98 Å"}, "lowest_mixture_of_other_formulas": [{"formula": "AgBr", "space_group": "Fm-3m", "share_of_atoms": 0.458, "formation_energy_eV_per_atom": -0.456, "structure_is_from": "the Materials Project"}, {"formula": "NpBr3", "space_group": "P6_3/m", "share_of_atoms": 0.333, "formation_energy_eV_per_atom": -1.975, "structure_is_from": "the Materials Project"}, {"formula": "I7Br", "space_group": "Cm", "share_of_atoms": 0.167, "formation_energy_eV_per_atom": -0.041, "structure_is_from": "our own calculations"}, {"formula": "AgI", "space_group": "P6_3mc", "share_of_atoms": 0.042, "formation_energy_eV_per_atom": -0.311, "structure_is_from": "the Materials Project"}], "energy_above_that_mixture_meV_per_atom": 36}, "notes_on_the_results": {"notes": ["Through its 2 I and 4 Br, Ag1 shares corners with 8 Ag (Ag–I/Br–Ag 129 to 132°) and 4 Np. Through its 2 I and 4 Br, Ag2 shares edges with 2 Ag and 2 Np, and corners with 4 Ag (Ag–I/Br–Ag 129 to 132°). Through its 6 Br, Np shares edges with 4 Ag, and corners with 4 Ag.", "The formation energy is relative to fcc Ag, Np's fitted energy, solid I₂ and solid Br₂.", "Occupations of the f shells' natural orbitals, out of 1 for each spin, with U = 1 eV on Np: Np, majority 1.00 × 2, 0.99, 0.19, 0.18, 0.16, 0.00 and minority 0.10, 0.09 × 2, 0.03 × 2, 0.02, 0.00. These 5f orbitals are found without spin–orbit coupling, which would mix them, so the real states are combinations of them.", "The electrons with a U may settle in several states, and this is the lowest that a search found in this cell.", "Its Fermi level lies about 0.2 eV below a gap of about 0.7 eV, with 2 holes between them for every 24 atoms.", "The crystal comes out as a metal with its U, which suits insulators: a U favours moments, and an order of charges or orbitals that would open a gap can be missed."]}, "run_times": {"relaxation_and_ground_state": ["The learned potential PET-OMat, first guess at the structure, which DFT may not use (12 atoms): 8 s on 4 vCPUs (Intel Xeon).", "r²SCAN+U single point, 14 runs (spin-polarised): from 47 s (12 atoms, 50 k-points, light settings) to 3.8 min (12 atoms, 24 k-points) on 4 vCPUs (Intel Xeon), summing to 19 min.", "r²SCAN+U single point, 11 runs (spin-polarised): from 14 s (12 atoms, 60 k-points, light settings) to 2.9 min (24 atoms, 120 k-points) on 16 vCPUs, summing to 10 min.", "r²SCAN+U search for the lowest filling of the orbitals, 2 runs (spin-polarised, light settings): 50 s (24 atoms, 4 k-points) and 3.3 min (12 atoms, 9 k-points) on 4 vCPUs (Intel Xeon).", "r²SCAN+U relaxation, 2 runs (12 atoms, 120 k-points, spin-polarised): 1.9 min (2 steps) and 4.9 min (9 steps) on 16 vCPUs (Intel Xeon).", "r²SCAN+U single point with band energies (24 atoms, 120 k-points, bands at 106 k-points, spin-polarised): 14 min on 16 vCPUs (Intel Xeon).", "r²SCAN+U single point with density of states (24 atoms, 30 k-points, 240-point k-mesh for the density of states, spin-polarised): 3.8 min on 16 vCPUs (Intel Xeon).", "r²SCAN+U+SOC single point with density of states (24 atoms, 30 k-points, 240-point k-mesh for the density of states): 27 min on 32 vCPUs (Intel Xeon).", "Together these used 25 vCPU-hours."]}}